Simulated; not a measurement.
{"formula": "Sc5Ru6Sb", "space_group": "Immm", "property": "relaxed structure and formation energy", "method": {"name": "r²SCAN", "program": "dft", "known_error": "On alloys and other crystals with few anions or none in our tests, it missed measured formation enthalpies by 0.05 eV per atom and volumes by 1.5% on average. Its competing phases and elements may have used any of our builds. Put on one zero, their energies agreed within 0.13 meV per atom in nine of ten, but about one magnetic run in fifty ended in another state."}, "notes": ["A learned potential took the relaxation's first steps, and DFT finished it. No distortion of lower symmetry was looked for, except any that an order of spins or orbitals brings, so the crystal may be unstable against one.", "The values with spin–orbit coupling rest on a further run, with no atom moved. All the others leave it out.", "The hull is built from a list of measured and predicted phases of these elements, in the same method. Most of those were relaxed by a learned potential and then loosely by DFT, which in a few left the potential's cell as it was.", "In our tests the cohesive energies of 22 transition metals missed by 0.4 eV per atom on average, and a compound carries its elements' errors in proportion.", "The states at the Fermi level are averaged over about 0.1 eV.", "A label such as Sc1 counts that element's sites, in the structure's order.", "The formation energy is relative to hcp Sc (ferromagnetic in r²SCAN, unlike the real metal; the moments lower that metal by about 40 meV per Sc atom), hcp Ru and rhombohedral Sb.", "Our list of phases has no other structure of this formula, so none was compared."], "structure": {"cell": {"a": 4.505, "b": 6.4, "c": 13.509}, "sites": [["Sc", "2a", 0, 0, 0], ["Sc", "4i", 0, 0, 0.3365], ["Sc", "4j", 0.5, 0, 0.1683], ["Ru", "4h", 0, 0.2484, 0.5], ["Ru", "8l", 0, 0.2509, 0.165], ["Sb", "2d", 0.5, 0, 0.5]], "relaxed_in": "r²SCAN", "before_relaxation": {"source": "a guess, made by putting other elements into another crystal's structure, and relaxing or resizing it with learned potentials", "space_group": "Immm", "cell": {"a": 4.51, "b": 6.383, "c": 13.55}, "sites": [["Sc", "2a", 0, 0, 0], ["Sc", "4i", 0, 0, 0.3346], ["Sc", "4j", 0.5, 0, 0.1671], ["Ru", "4h", 0, 0.2459, 0.5], ["Ru", "8l", 0, 0.2524, 0.1646], ["Sb", "2d", 0.5, 0, 0.5]]}}, "values": {"formation_energy_eV_per_atom": -0.596, "energy_above_hull_meV_per_atom": 0, "cohesive_energy_eV_per_atom": 5.63, "band_gap_eV": 0.0, "states_at_fermi_level_per_eV_per_atom": 0.47, "unenhanced_sommerfeld_coefficient_mJ_per_K2_per_mol_of_atoms": 1.11, "density_g_per_cm3": 8.13, "volume_Å3_per_atom": 16.23, "magnetic_order": "none", "formation_energy_with_spin_orbit_eV_per_atom": -0.592, "band_gap_with_spin_orbit_eV": 0.0, "states_at_fermi_level_with_spin_orbit_per_eV_per_atom": 0.48, "dimensions_of_bonding": 3, "is_polar": false, "nearest_neighbours_Å": {"Sc–Ru": 2.72, "Ru–Sb": 2.74}, "neighbours": {"Sc1": "8 Ru (4 at 2.75 and 4 at 2.77 Å), 2 Sb at 3.20 Å and 4 Sc at 3.20 Å", "Sc2": "8 Ru (2 at 2.72, 4 at 2.76 and 2 at 2.82 Å), 2 Sb at 3.15 Å and 4 Sc at 3.20 Å", "Sc3": "8 Ru (2 at 2.76, 4 at 2.77 and 2 at 2.79 Å) and 6 Sc at 3.20 Å", "Ru1": "6 Sc (2 at 2.72, 2 at 2.77 and 2 at 2.79 Å), 2 Sb at 2.76 Å and 6 Ru (4 at 3.17, 1 at 3.18 and 1 at 3.22 Å)", "Ru2": "1 Sb at 2.74 Å, 7 Sc at 2.75 to 2.82 Å and 6 Ru at 3.17 to 3.22 Å", "Sb": "8 Ru (4 at 2.74 and 4 at 2.76 Å) and 6 Sc (4 at 3.15 and 2 at 3.20 Å)"}, "lowest_mixture_of_other_formulas": [{"formula": "ScRu", "space_group": "Pm-3m", "share_of_atoms": 0.667, "formation_energy_eV_per_atom": -0.559, "structure_is_from": "the Materials Project"}, {"formula": "ScRu2Sb", "space_group": "Fm-3m", "share_of_atoms": 0.333, "formation_energy_eV_per_atom": -0.658, "structure_is_from": "the Materials Project"}], "energy_above_that_mixture_meV_per_atom": -4}, "notes_on_the_results": {"notes": ["The relaxed crystal is itself among the listed phases, one built by analogy with a form of Sc₅Ru₆Al.", "No lower state came from starting with parallel spins."]}, "run_times": {"relaxation_and_ground_state": ["The learned potential PET-MAD, first guess at the structure, which DFT may not use (12 atoms): 14 s on 4 vCPUs (AMD EPYC).", "r²SCAN single point, 4 runs (12 atoms): from 10 s (160 k-points, light settings) to 17 s (48 k-points, spin-polarised) on 4 vCPUs (AMD EPYC), summing to 59 s.", "r²SCAN single point (12 atoms, 480 k-points): 13 s on 16 vCPUs (AMD EPYC).", "r²SCAN relaxation, 2 runs (12 atoms): 12 s (192 k-points, 5 steps) and 12 s (480 k-points, 4 steps) on 16 vCPUs (AMD EPYC).", "r²SCAN single point with band energies (12 atoms, 240 k-points, bands at 220 k-points): 14 s on 16 vCPUs (AMD EPYC).", "r²SCAN single point with density of states (12 atoms, 135 k-points, 1,080-point k-mesh for the density of states): 13 s on 16 vCPUs (AMD EPYC).", "r²SCAN+SOC single point with density of states (12 atoms, 135 k-points, 1,080-point k-mesh for the density of states): 44 s on 16 vCPUs (AMD EPYC).", "Together these used 34 vCPU-minutes."]}}